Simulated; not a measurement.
{"formula": "Ga3AlAs4", "space_group": "P-43m", "property": "a dopant's or impurity's charge states, levels and formation energy", "of": {"defect": "V on Al's site"}, "series": ["Guests on Al's site in Ga3AlAs4 (P-43m)", "V on Al's site in different crystals"], "results": {"r²SCAN": {"method": {"name": "r²SCAN supercell at one k-point, searched from several starting structures in PBEsol, corrected for its size, and set against HSE06's band edges, with the energies of the states that are stable or nearly so from a larger supercell of 96 atoms at four k-points", "program": "VASP 6.6.1 for the supercells and the alignment of the band edges, and our DFT code for the host's permittivities, gap in HSE06 and competing phases, with our own scripts for the search, the relaxations and the size correction", "known_error": "As it's run here, against 45 measured levels of 3d metals on a site (19 in Si or Ge), this method was 0.21 eV off on average, or 17% of the gap (101% at worst), and mostly too high, where guessing mid-gap is 24% off. Any that it didn't find in the gap (8) count as at its edge. That missed our pass mark, since it often mistook the change from one guest to another. As it's run here, 30 levels of 3d metals were 0.19 eV from measured ones on average, or 22% of their mean depth, and mostly too high. Any that it didn't find in the gap (1) count as at its edge. The tests of the method as it's run here weren't blind: the calculation, and our rules for which values count, were refined after results on those cases had been seen, though nothing was fitted to them. With earlier builds and no larger supercell, a blind test passed our mark on 28 levels of Ti to Cu, nearly all in tetrahedral semiconductors, whose depths were 0.18 eV from measured ones on average (21% of the mean depth), though both in gaps of over 3.5 eV were 0.8 eV too high. Formation energies were checked only for 8 interstitial 3d metals in Si, and were 0.43 eV (16%) from measured ones on average, and mostly too low.", "formation_energies": "They are VASP's, all lowered by 0.03 eV, which is our DFT code's difference from it on single points at a charge of 0, each with its own elements. That is because VASP's PAW files here are lighter."}, "values": {"host_band_gap_in_HSE06_eV": 1.67, "stable_charges": [0, -1], "transition_levels": [{"charges": "0/-1", "above_valence_band_eV": 1.48, "below_conduction_band_eV": 0.19}], "formation_energy_with_fermi_level_at_valence_band_top_eV": {"0": 1.17, "-1": 2.65, "-2": 4.86}, "formation_energy_with_fermi_level_in_mid_gap_eV": 1.17, "growth_for_these_energies": {"favours_the_defect": "most", "chemical_potentials_from_elements_at_0_K_eV": {"V": -0.57, "Al": -0.49}, "in_equilibrium_with": ["solid AlAs from the Materials Project", "solid VAs from the Materials Project"]}, "unpaired_electrons": {"0": 2, "-1": 3}, "capture_of_a_carrier": {"check_of_the_relaxation_energy": {"method": "r²SCAN in VASP, on its own structures, corrected for each cell's size", "in_the_first_supercell_at_one_k_point_eV": 0.15, "in_96_atoms_with_four_k_points_eV": 0.17}, "charge_before": -1, "captures": "hole", "zero_phonon_line_eV": 1.48, "relaxation_energy_eV": 0.15, "mean_phonon_energy_meV": 21, "huang_rhys_factor": 7.1, "classical_barrier_to_nonradiative_capture_eV": 2.98, "emission_peak_if_radiative_eV": 1.33, "emission_width_at_300_K_eV": 0.21}}, "bader_charges": {"method": "Bader's partition of r²SCAN's density in our DFT code, on VASP's structures and spins, in units of e. They are usually much smaller than formal charges.", "by_the_cell's_charge": {"0": {"guest": 1.24, "atom_that_it_replaces": 2.1, "nearest_neighbours": [{"element": "As", "count": 4, "mean_charge": -0.89, "in_the_perfect_crystal": -1.1}]}, "−1": {"guest": 1.11, "atom_that_it_replaces": 2.1, "nearest_neighbours": [{"element": "As", "count": 4, "mean_charge": -0.91, "in_the_perfect_crystal": -1.1}]}}}, "second_code": {"method": "Our DFT code repeated the stable states in r²SCAN as single points on VASP's structures and spins, with its own PAW files and its own energies of the elements. It then searched each for a lower electronic state, with the spin free and the atoms held. The structures, the band edges, any change in a larger supercell and any hydrogen-like estimate are taken from the first calculation, so those aren't checked.", "levels_above_valence_band": {"(0/−1)": {"VASP_eV": 1.48, "dft_eV": 1.48, "difference_as_percent_of_the_gap": 0.1}}, "formation_energy_from_the_elements_in_mid_gap": {"VASP_eV": 1.12, "dft_eV": 1.09, "difference_as_percent": -2.2}, "search_by_charge": {"0": "It found no state more than 0.05 eV lower.", "−1": "It found no state more than 0.05 eV lower."}}}, "HSE06": {"method": {"name": "HSE06 supercell at one k-point, with the atoms relaxed from where r²SCAN left them after a search in PBEsol, and corrected for its size, with r²SCAN's changes of energy in a larger supercell of 96 atoms at four k-points", "program": "Our DFT code, after the semilocal runs in VASP 6.6.1, with our own scripts for the search, the relaxations and the size correction", "known_error": "As it's run here, against 45 measured levels of 3d metals on a site (19 in Si or Ge), this method was 0.18 eV off on average, or 16% of the gap (101% at worst), where guessing mid-gap is 24% off. Any that it didn't find in the gap (7) count as at its edge. That missed our pass mark, since it often mistook the change from one guest to another. As it's run here, 30 levels of 3d metals were 0.18 eV from measured ones on average, or 21% of their mean depth. Any that it didn't find in the gap (5) count as at its edge. The tests of the method as it's run here weren't blind: the calculation, and our rules for which values count, were refined after results on those cases had been seen, though nothing was fitted to them."}, "values": {"host_band_gap_eV": 1.67, "stable_charges": [0, -1], "transition_levels": [{"charges": "0/-1", "above_valence_band_eV": 1.36, "below_conduction_band_eV": 0.31}], "capture_of_a_carrier": {"check_of_the_relaxation_energy": {"method": "r²SCAN in VASP, on its own structures, corrected for each cell's size", "in_the_first_supercell_at_one_k_point_eV": 0.15, "in_96_atoms_with_four_k_points_eV": 0.17}, "charge_before": -1, "captures": "hole", "zero_phonon_line_eV": 1.36, "relaxation_energy_eV": 0.17, "mean_phonon_energy_meV": 22, "huang_rhys_factor": 7.7, "classical_barrier_to_nonradiative_capture_eV": 2.07, "emission_peak_if_radiative_eV": 1.19, "emission_width_at_300_K_eV": 0.23}}}, "DD-RSH-CAM": {"method": {"name": "DD-RSH-CAM supercell at one k-point, with the atoms relaxed from where r²SCAN left them after a search in PBEsol, and corrected for its size, with r²SCAN's changes of energy in a larger supercell of 96 atoms at four k-points", "program": "Our DFT code, after the semilocal runs in VASP 6.6.1, with our own scripts for the search, the relaxations and the size correction", "known_error": "As it's run here, against 42 measured levels of 3d metals on a site (19 in Si or Ge), this method was 0.23 eV off on average, or 19% of the gap (89% at worst), where guessing mid-gap is 24% off. Any that it didn't find in the gap (7) count as at its edge. That missed our pass mark, since it often mistook the change from one guest to another. It gave no value for 3 more. As it's run here, 27 levels of 3d metals were 0.44 eV from measured ones on average, or 51% of their mean depth. We count that as a miss. Any that it didn't find in the gap (7) count as at its edge. It gave no value for 3 more, which may be the harder ones. The tests of the method as it's run here weren't blind: the calculation, and our rules for which values count, were refined after results on those cases had been seen, though nothing was fitted to them."}, "values": {"host_band_gap_eV": 1.89, "stable_charges": [0, -1], "transition_levels": [{"charges": "0/-1", "above_valence_band_eV": 1.25, "below_conduction_band_eV": 0.65}], "capture_of_a_carrier": {"check_of_the_relaxation_energy": {"method": "r²SCAN in VASP, on its own structures, corrected for each cell's size", "in_the_first_supercell_at_one_k_point_eV": 0.15, "in_96_atoms_with_four_k_points_eV": 0.17}, "charge_before": -1, "captures": "hole", "zero_phonon_line_eV": 1.25, "relaxation_energy_eV": 0.21, "mean_phonon_energy_meV": 23, "huang_rhys_factor": 9.2, "classical_barrier_to_nonradiative_capture_eV": 1.29, "emission_peak_if_radiative_eV": 1.04, "emission_width_at_300_K_eV": 0.25}}}}, "formation_energy_from_the_elements_in_mid_gap": {"about": "The guest comes from its element at 0 K, and any atom that it replaces returns to its own, so no compound limits their chemical potentials. The Fermi level is in the middle of HSE06's gap, and each method has its own lowest charge there. The elements have r²SCAN's structures and magnetic orders in each method, but for weak moments and moves worth under 0.05 eV, and any change that r²SCAN found in a larger supercell is added in each. Unless it's noted otherwise, the r²SCAN and rev-vdW-DF2 values are VASP's, shifted by our DFT code's difference from it on single points in r²SCAN. The HSE06 value comes from the same code and supercells as its levels, with no dispersion forces. The rev-vdW-DF2 value comes from single points in VASP on r²SCAN's structures and spins, at each charge within 0.5 eV of the lowest in r²SCAN. HSE06's and rev-vdW-DF2's formation energies haven't been checked against measurements. HSE06's value rests on elemental V, and a hybrid is poorly suited to a metal with partly filled d bands.", "r²SCAN": {"program": "VASP, shifted towards our DFT code", "charge": 0, "energy_eV": 1.09}, "HSE06": {"program": "our DFT code", "charge": 0, "energy_eV": 0.58, "by_charge_with_fermi_level_at_valence_band_top_eV": {"0": 0.58, "−1": 1.95}}, "rev-vdW-DF2": {"program": "VASP, shifted towards our DFT code", "charge": 0, "energy_eV": 1.65}, "agreement": {"on_the_sign": "they agree", "spread_eV": 1.07, "spread_as_percent_of_the_mean_size": 97}}, "explaining_quantities": {"about": "These are for the first supercell, and the charges that came out stable, except those whose energy is only an estimate. Each functional relaxes from the last one's structure, and stops once it's predicted to gain under 8 meV more (16 in r²SCAN, after its first step), so distances may be a few hundredths of an Å off its own minimum, or still the last one's. One k-point can split bonds that should be equal, by as much as 6% for a soft centre in a narrow gap, and so a splitting of that size doesn't show a real distortion. A guest's move off its site may be false too. Orbitals are Kohn–Sham ones at the supercell's one k-point, which misses the band edges, and count from that functional's own valence-band top with no correction for the cell's charge, so they aren't transition levels. The nearest atoms needn't all be bonded.", "host_band_edges_on_r²SCAN's_structure_with_the_mean_potentials_aligned": {"r²SCAN": {"valence_band_top_eV": 0.0, "conduction_band_bottom_eV": 1.28}, "HSE06": {"valence_band_top_eV": -0.18, "conduction_band_bottom_eV": 1.49}}, "host_static_permittivity_in_r²SCAN_principal_values": [12.6, 12.6, 12.6], "r²SCAN": {"moments_and_shares": "within VASP's atomic spheres", "nearest_atoms_of_the_replaced_atom_Å": {"As": [2.45, 2.45, 2.45, 2.45]}, "by_charge": {"0": {"nearest_atoms_Å": {"As": [2.47, 2.47, 2.47, 2.47]}, "guest_off_its_site_Å": 0.01, "largest_move_of_a_host_atom_Å": 0.02, "the_cell's_moment_μB": 2, "moment_on_the_guest_μB": 1.94, "highest_filled_orbital": {"eV": -0.34, "percent_on_the_guest": 67}, "lowest_empty_orbital": {"eV": 1.24, "percent_on_the_guest": 66}}, "-1": {"nearest_atoms_Å": {"As": [2.48, 2.48, 2.5, 2.5]}, "guest_off_its_site_Å": 0.15, "largest_move_of_a_host_atom_Å": 0.14, "the_cell's_moment_μB": 3, "moment_on_the_guest_μB": 2.37, "highest_filled_orbital": {"eV": 1.02, "percent_on_the_guest": 67}, "lowest_empty_orbital": {"eV": 1.79, "percent_on_the_guest": 57}}}}, "HSE06": {"moments_and_shares": "Hirshfeld's and Voronoi's, in our DFT code", "nearest_atoms_of_the_replaced_atom_Å": {"As": [2.45, 2.45, 2.45, 2.45]}, "by_charge": {"0": {"no_atom_moved_in_this_functional": true, "nearest_atoms_Å": {"As": [2.47, 2.47, 2.47, 2.47]}, "guest_off_its_site_Å": 0.01, "largest_move_of_a_host_atom_Å": 0.02, "the_cell's_moment_μB": 2, "moment_on_the_guest_μB": 2.03, "highest_filled_orbital": {"eV": -0.66, "percent_on_the_guest": 6}, "lowest_empty_orbital": {"eV": 1.76, "percent_on_the_guest": 47}}, "-1": {"nearest_atoms_Å": {"As": [2.49, 2.49, 2.52, 2.52]}, "guest_off_its_site_Å": 0.15, "largest_move_of_a_host_atom_Å": 0.15, "the_cell's_moment_μB": 3, "moment_on_the_guest_μB": 2.6, "highest_filled_orbital": {"eV": 0.62, "percent_on_the_guest": 47}, "lowest_empty_orbital": {"eV": 2.27, "percent_on_the_guest": 14}}}}, "DD-RSH-CAM": {"moments_and_shares": "Hirshfeld's and Voronoi's, in our DFT code", "nearest_atoms_of_the_replaced_atom_Å": {"As": [2.45, 2.45, 2.45, 2.45]}, "by_charge": {"0": {"nearest_atoms_Å": {"As": [2.49, 2.49, 2.49, 2.49]}, "guest_off_its_site_Å": 0.01, "largest_move_of_a_host_atom_Å": 0.05, "the_cell's_moment_μB": 2, "moment_on_the_guest_μB": 2.07, "highest_filled_orbital": {"eV": -0.67, "percent_on_the_guest": 2}, "lowest_empty_orbital": {"eV": 1.92, "percent_on_the_guest": 43}}, "-1": {"nearest_atoms_Å": {"As": [2.52, 2.52, 2.55, 2.55]}, "guest_off_its_site_Å": 0.16, "largest_move_of_a_host_atom_Å": 0.19, "the_cell's_moment_μB": 3, "moment_on_the_guest_μB": 2.69, "highest_filled_orbital": {"eV": 0.27, "percent_on_the_guest": 35}, "lowest_empty_orbital": {"eV": 2.36, "percent_on_the_guest": 5}}}}}, "structure": {"host": {"relaxed_in": "r²SCAN", "relaxed_by": "our DFT code", "cell": {"a": 5.671}, "sites": [["Ga", "3c", 0, 0.5, 0.5], ["Al", "1a", 0, 0, 0], ["As", "4e", 0.2498, 0.2498, 0.2498]], "starting_structure": "an ordered model of a disordered alloy, made by putting other elements into a structure from the Materials Project or the Crystallography Open Database and relaxing it with the learned potential PET-OMat"}, "defect_in_r²SCAN": {"supercell_vectors_Å": [[-5.671, -5.671, 5.671], [-5.671, 5.671, 5.671], [-5.671, 0.0, -11.342]], "the_16_nearest_atoms_from_the_guest_by_charge_Å": {"0": [["As", 1.43, 1.43, 1.42], ["As", -1.42, -1.44, 1.42], ["As", -1.42, 1.43, -1.43], ["As", 1.43, -1.43, -1.43], ["Ga", -2.84, 0.0, 2.84], ["Ga", 0.01, -2.84, 2.84], ["Ga", 0.0, 2.84, 2.84], ["Ga", -2.84, -2.85, -0.01], ["Ga", 2.85, 0.0, 2.83], ["Ga", -2.84, 2.84, -0.01], ["Ga", -2.84, 0.0, -2.85], ["Ga", 0.0, -2.84, -2.85], ["Ga", 2.84, -2.84, -0.01], ["Ga", 0.01, 2.84, -2.85], ["Ga", 2.85, 0.0, -2.85], ["Ga", 2.85, 2.84, -0.01]], "-1": [["As", 1.51, -1.26, -1.5], ["As", -1.5, -1.29, 1.49], ["As", 1.41, 1.54, 1.37], ["As", -1.37, 1.54, -1.41], ["Ga", -0.01, -2.69, 2.83], ["Ga", 0.04, -2.68, -2.86], ["Ga", -2.85, -2.69, 0.01], ["Ga", 2.87, -2.68, -0.05], ["Ga", 2.84, 0.18, 2.8], ["Ga", -2.81, 0.18, -2.84], ["Ga", -2.87, 0.13, 2.87], ["Ga", 0.04, 2.97, 2.79], ["Ga", -2.8, 2.97, -0.05], ["Ga", 2.9, 0.13, -2.9], ["Ga", -0.01, 2.97, -2.84], ["Ga", 2.84, 2.97, 0.01]]}}}, "notes": {"on all the methods": ["Charges from +2 to −4 were calculated, in a supercell of 48 atoms whose images lie 9.8 Å apart. There, at one mean-value k-point, away from Γ, VASP relaxed 47 defect structures with PBEsol, and then, with r²SCAN, the best at each charge that the defect held. A relaxation stops, often at its first step in the second functional, once it is predicted to gain under 4 meV more in the first or 8 meV in the second (16 after its first step), and that gain is counted. One that runs out of steps may have up to 50 meV left. The size correction (after Kumagai and Oba) uses a static permittivity of 12.6. Of the structures in PBEsol, 12 began from random distortions, at charges of +1, 0 and −1. Where PBEsol left other forms near the best there, the lowest few were relaxed in r²SCAN too. That stage found no clearly lower state that is counted.", "Only the nearest neighbours are listed, so longer bonds may be left out.", "Every value leaves out spin–orbit coupling, which in r²SCAN narrows the host's gap by 0.10 eV (8%).", "The host was relaxed with its symmetry kept. On a coarser k-mesh that both codes took, VASP's gap with the supercell's PAW files differs from our DFT code's in HSE06 by −0.017 eV (−1.0%), and in DD-RSH-CAM by −0.084 eV (−4.5%). The conduction-band bottom is set by our DFT code's gap, so depths below it from VASP's cells would change by as much against VASP's own.", "DD-RSH-CAM's share of exact exchange comes from the electronic permittivity in r²SCAN, and wasn't made self-consistent. Fitted to the screening in the random-phase approximation on r²SCAN's bands, its inverse range is 1.20 Å⁻¹.", "The search can still miss a lower structure. In 91 settled defects of a random sample, twelve further random starting structures at each charge that they held lowered the least energy at some Fermi level by over 0.1 eV in 11, in r²SCAN's first supercell. The median of those falls was 0.4 eV (17% of the gap), and the largest 1.9 eV. Counting unstable charges too, 27 of 424 states fell by over 0.1 eV. This record's values include no such further random structures.", "To scale any error here, 0.1 eV is 6% of this crystal's gap in HSE06. The tests and other runs of ours that the methods' notes cite mostly used earlier builds of the programs."], "on r²SCAN": ["Aligned by the mean electrostatic potential, HSE06's valence-band top lies 0.18 eV below r²SCAN's, and its conduction-band bottom 0.21 eV above r²SCAN's, whose gap is 1.28 eV with the supercell's settings. Unless it is said below, a deep level stays put while those edges move, so its depth changes by that edge's shift.", "With r²SCAN, VASP also relaxed the states that are stable or nearly so in a larger supercell, of 96 atoms whose images lie 13.9 Å apart, and corrected them likewise. That changed their energies by −0.13 eV at 0 and −0.05 eV at −1. In that cell they and the perfect crystal were last relaxed with four k-points in place of one, which by itself changed their energies by up to 0.05 eV. One more state was run in that cell, but at a charge of +1, a carrier that was held in the first cell didn't stay localised there by our test, which can be too strict, so its energy is less sure. The results include those changes, while the structures and the relaxation that follows a capture are the first cell's. Any other charge takes the change of the nearest one that was repeated. Counting from the valence-band top, the first cell alone gave (0/−1) at 1.40 eV. A still larger cell might move the formation energy by up to as much again, either way.", "No positive state was found to be stable in the gap (though the crossing (+1/0) lies only 0.18 eV inside the valence band).", "At a charge of 0, with two unpaired electrons and 88% of the atoms' spin on one V, it has 4 As at 2.47 Å, where Al had 4 As at 2.45 Å. At a charge of −1, with three unpaired electrons and 87% of the atoms' spin on one V, it has 4 As at 2.49 Å, where Al had 4 As at 2.45 Å.", "These energies put the crystal 3 meV per atom above its competing phases of other formulas, which is within the functional's error, so it is taken as level with them, which narrows the chemical potentials' range or fixes them.", "At a charge of −1 the defect can capture a hole from the valence-band top, which frees 1.48 eV. The atoms then move, by 2.5 amu^½ Å in mass-weighted distance, and give 0.15 eV to phonons, so the emission peaks at 1.33 eV. Of that relaxation, 0.03 eV is the correction for the cell's size, mostly for the ions' polarisation beyond it. The motion and its forces are only those within the cell. By the forces that set off that motion, the phonons' mean energy is 21 meV, and so the Huang–Rhys factor is 7.1. That makes the band 0.13 eV wide at half its height in the cold, and 0.21 eV at 300 K. The two states' parabolas cross 3.0 eV up, which is the classical barrier to capture without light. Any error in HSE06's gap passes into these energies. Stiff modes rule the phonons' mean energy, so the Huang–Rhys factor is a lower bound. This isn't the light of a transition within V's own d or f shells, which wasn't calculated. In our tests of an earlier version of this method in GaN, emission peaks were 0.15 to 0.9 eV too low, or 4 to 26% of its gap.", "Where V has a partly filled d or f shell, its levels are less sure, since r²SCAN misplaces such a shell.", "With the Fermi level at the valence-band top, the formation energy is 7.37 eV at a charge of −3. By these runs that charge is never stable, and in a larger cell the defect may not keep it.", "No formation energy is given at a charge of −4, where the spin that lay lowest in PBEsol had some of its charge in a band, so that the one that was kept may be an excited state.", "At a charge of −2, where it isn't stable, the last carriers may be the band's own, which only so small a cell holds near the defect. The level (0/−1) lies inside r²SCAN's own conduction band, and would leave the gap if it moved with that edge to HSE06's.", "The chemical potentials rest on energies at 0 K in r²SCAN, by our DFT code, of the elements, the host and any competing phases, each relaxed within its symmetry and searched for lower magnetic states in small cells. Those phases were picked from lists of known and predicted crystals by earlier calculations and learned potentials' estimates, so one may have been missed. Unmeasured cells that seem to be only the host with a little of the guest weren't counted.", "The formation energy depends only on the difference between the two chemical potentials, and other pairs may give the same."], "on HSE06": ["Our DFT code then relaxed the perfect cell and eight of the defect's structures in HSE06, on the same lattice. The perfect cell's atoms hardly moved. The valence-band top and the gap of 1.67 eV are HSE06's by our DFT code for the crystal's own cell, whose atoms were relaxed likewise, but on a k-mesh and with its symmetry kept. That hardly changed the gap.", "At each structure's end our DFT code searched for a lower electronic state, with the net spin free. The atoms were held in that search, so it can miss a state that is lower only once they have moved. For the states that count it found none more than 0.03 eV lower.", "With r²SCAN, VASP also relaxed the states that are stable or nearly so in a larger supercell, of 96 atoms whose images lie 13.9 Å apart, and corrected them likewise. That changed their energies by −0.13 eV at 0 and −0.05 eV at −1. In that cell they and the perfect crystal were last relaxed with four k-points in place of one, which by itself changed their energies by up to 0.05 eV. One more state was run in that cell, but at a charge of +1, a carrier that was held in the first cell didn't stay localised there by our test, which can be too strict, so its energy is less sure. HSE06 wasn't run in that cell, and its energies at those charges are given the same changes. Any other charge takes the change of the nearest one that was repeated.", "As the Fermi level rises through the gap, the defect's charge goes from 0 to −1. (0/−1) lies 1.36 eV above the valence-band top and 0.31 eV below the conduction-band bottom. No positive state was found to be stable in the gap (though the crossing (+1/0) lies only 0.48 eV inside the valence band).", "Counting from the valence-band top, the study from r²SCAN's energies, in the same gap, has (0/−1) at 1.48 eV.", "At a charge of 0, with two unpaired electrons and 94% of the atoms' spin on one V, it has 4 As at 2.47 Å, where Al had 4 As at 2.45 Å. At a charge of −1, with three unpaired electrons and 87% of the atoms' spin on one V, it has 4 As at 2.51 Å, where Al had 4 As at 2.45 Å.", "In HSE06 some of the charge is in a band at a charge of −4, so that state is left out.", "The defect's own relaxation in HSE06 gained 0.01 eV at +2, 0.00 eV at +1, 0.00 eV at 0, 0.01 eV at −1, 0.01 eV at −2 and 0.01 eV at −3.", "At a charge of −1 the defect can capture a hole from the valence-band top, which frees 1.36 eV. The atoms then move, by 2.6 amu^½ Å in mass-weighted distance, and give 0.17 eV to phonons, so the emission peaks at 1.19 eV. Of that relaxation, 0.03 eV is the correction for the cell's size, mostly for the ions' polarisation beyond it. The motion and its forces are only those within the cell. By the forces that set off that motion, the phonons' mean energy is 22 meV, and so the Huang–Rhys factor is 7.7. That makes the band 0.15 eV wide at half its height in the cold, and 0.23 eV at 300 K. The two states' parabolas cross 2.1 eV up, which is the classical barrier to capture without light. Any error in HSE06's gap passes into these energies. Stiff modes rule the phonons' mean energy, so the Huang–Rhys factor is a lower bound. This isn't the light of a transition within V's own d or f shells, which wasn't calculated. This hybrid's light, as it's calculated here, wasn't checked against measurement.", "Where V has a partly filled d or f shell, its levels are less sure, since its starting structures and spins come from semilocal functionals, and a hybrid too can misplace such a shell."], "on DD-RSH-CAM": ["Our DFT code then relaxed the perfect cell and eight of the defect's structures in DD-RSH-CAM, on the same lattice. The perfect cell's atoms moved by up to 0.01 Å, which gained 0.01 eV, and the defect's structures were given the same moves beforehand. The valence-band top and the gap of 1.89 eV are DD-RSH-CAM's by our DFT code for the crystal's own cell, whose atoms were relaxed likewise, but on a k-mesh and with its symmetry kept. That widened the gap by 0.01 eV. DD-RSH-CAM's share of exact exchange falls from 100% at short range to 9% at long range, which is the inverse of the crystal's electronic permittivity, and is half way between at 0.4 Å.", "At each structure's end our DFT code searched for a lower electronic state, with the net spin free. The atoms were held in that search, so it can miss a state that is lower only once they have moved. At a charge of +2 it found a state 0.18 eV lower, with a net moment of 2.0 μB, which isn't counted, since a carrier is in a band or a wide orbital there, which gains too much by exchange with itself in so small a cell.", "With r²SCAN, VASP also relaxed the states that are stable or nearly so in a larger supercell, of 96 atoms whose images lie 13.9 Å apart, and corrected them likewise. That changed their energies by −0.13 eV at 0 and −0.05 eV at −1. In that cell they and the perfect crystal were last relaxed with four k-points in place of one, which by itself changed their energies by up to 0.05 eV. One more state was run in that cell, but at a charge of +1, a carrier that was held in the first cell didn't stay localised there by our test, which can be too strict, so its energy is less sure. DD-RSH-CAM wasn't run in that cell, and its energies at those charges are given the same changes. Any other charge takes the change of the nearest one that was repeated.", "As the Fermi level rises through the gap, the defect's charge goes from 0 to −1. (0/−1) lies 1.25 eV above the valence-band top and 0.65 eV below the conduction-band bottom. No positive state was found to be stable in the gap.", "Counting from the valence-band top, the study from r²SCAN's energies, in HSE06's gap of 1.7 eV, has (0/−1) at 1.48 eV. That puts (0/−1) 0.19 eV below HSE06's conduction-band bottom.", "At a charge of 0, with two unpaired electrons and 94% of the atoms' spin on one V, it has 4 As at 2.49 Å, where Al had 4 As at 2.45 Å. At a charge of −1, with three unpaired electrons and 90% of the atoms' spin on one V, it has 4 As at 2.52 to 2.55 Å, where Al had 4 As at 2.45 Å.", "In DD-RSH-CAM some of the charge is in a band at a charge of −3 and −4, so those are left out.", "The defect's own relaxation in DD-RSH-CAM gained 0.01 eV at +2, 0.02 eV at +1, 0.01 eV at 0, 0.05 eV at −1 and 0.13 eV at −2.", "At a charge of −1 the defect can capture a hole from the valence-band top, which frees 1.25 eV. The atoms then move, by 2.7 amu^½ Å in mass-weighted distance, and give 0.21 eV to phonons, so the emission peaks at 1.04 eV. Of that relaxation, 0.03 eV is the correction for the cell's size, mostly for the ions' polarisation beyond it. The motion and its forces are only those within the cell. By the forces that set off that motion, the phonons' mean energy is 23 meV, and so the Huang–Rhys factor is 9.2. That makes the band 0.16 eV wide at half its height in the cold, and 0.25 eV at 300 K. The two states' parabolas cross 1.3 eV up, which is the classical barrier to capture without light. Any error in DD-RSH-CAM's gap passes into these energies. Stiff modes rule the phonons' mean energy, so the Huang–Rhys factor is a lower bound. This isn't the light of a transition within V's own d or f shells, which wasn't calculated. This hybrid's light, as it's calculated here, wasn't checked against measurement.", "Where V has a partly filled d or f shell, its levels are less sure, since its starting structures and spins come from semilocal functionals, and a hybrid too can misplace such a shell."]}, "run_times": ["HSE06 single point, with a search for lower states, in our DFT code, 2 runs (48 atoms): 184 to 260 s each on 8 vCPUs (AMD EPYC).", "HSE06 relaxation, with a search for lower states, in our DFT code, 9 runs (48 atoms): 74 to 2,600 s each on 8 vCPUs (AMD EPYC, Intel Xeon).", "HSE06 band edges of the host in our DFT code, 2 runs (8 atoms): 12 s each on 16 vCPUs (AMD EPYC).", "HSE06 relaxation of the host's own cell in our DFT code (8 atoms): 14 s on 8 vCPUs (AMD EPYC).", "DD-RSH-CAM single point, with a search for lower states, in our DFT code, 2 runs (48 atoms): 190 to 347 s each on 8 vCPUs (AMD EPYC).", "DD-RSH-CAM relaxation, with a search for lower states, in our DFT code, 9 runs (48 atoms): 203 to 3,129 s each on 8 vCPUs (AMD EPYC, Intel Xeon).", "DD-RSH-CAM band edges of the host in our DFT code, 2 runs (8 atoms): 10 to 16 s each on 16 vCPUs (AMD EPYC, Intel Xeon).", "DD-RSH-CAM relaxation of the host's own cell in our DFT code (8 atoms): 29 s on 8 vCPUs (Intel Xeon).", "HSE06 single point of a reference in our DFT code, 2 runs (1 atoms): 7 to 14 s each on 8 vCPUs (AMD EPYC).", "r²SCAN single point, with a search for lower states, in our DFT code, 3 runs (48 atoms): 27 to 109 s each on 8 vCPUs (AMD EPYC, Intel Xeon).", "r²SCAN single point of a reference in our DFT code, 2 runs (1 atoms): 2 to 3 s each on 8 vCPUs (AMD EPYC)."]}